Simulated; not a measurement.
{"formula": "LaPdCuAl", "space_group": "R3m", "property": "orbital make-up of the electronic states", "method": {"name": "r²SCAN, with Löwdin's projections of the states", "program": "our DFT code", "known_error": "In our tests on 61 crystals, our DFT code and VASP agreed within 0.05 eV on a centre and 1 point on a share nine times in ten, but another choice of orbitals often changes a share by 10 to 60% of itself, and typically moves a centre by 0.1 eV, or by 0.3 for an early metal's d and 0.7 for a metal's p."}, "notes": ["Our DFT code projects the states on free atoms' orbitals, made orthogonal by Löwdin's method, and our own script averages over energy, so counts and shares are approximate.", "A shell's centre is the mean energy of the middle 80% of its filled states, over all its element's atoms, and its marks are the means around their 10% and 90% points. Its count includes its share of the bonds, so a formally empty shell has one too.", "Energies are from the Fermi level, and states are counted down to −12 eV, or −17 for La 5d and Al 3p. A shell may have gaps between its marks, so its centre is a mean and needn't be a level. Weight in a distant band can pull a mark far out, and the centre too.", "Densities of states are of both spins, and are converged to about 5%, except beside narrow peaks and in dips. Those at the Fermi level are averaged over about 0.1 eV, so beside a steep edge they take in its tail.", "The rest of the states lies in shells that aren't named, such as most elements' outer s, or in no orbital, as between the atoms. Most metals' empty p shells aren't projected on, so their neighbours' counts and shares take in part of that weight.", "The d shell of La is wide enough to take in part of the neighbours' states, so its weight in the filled states and at the Fermi level can be too high.", "The f shell of La is empty in the free atom, so its count is mixed in from other states, and its weight in the filled states and at the Fermi level depends much on the projection."], "structure": {"cell": {"a": 4.363, "c": 14.98}, "sites": [["La", "3a", 0, 0, 0], ["Pd", "3a", 0, 0, 0.1994], ["Cu", "3a", 0, 0, 0.8004], ["Al", "3a", 0, 0, 0.4995]], "relaxed_in": "r²SCAN", "starting_structure": "a calculated one from the Alexandria database"}, "values": {"filled_shells": {"La 5d": {"electrons_per_atom": 2.1, "centre_eV": -2.26, "lower_mark_eV": -5.5, "upper_mark_eV": -0.2}, "La 4f": {"electrons_per_atom": 0.2, "centre_eV": -1.94, "lower_mark_eV": -4.4, "upper_mark_eV": -0.1}, "Pd 4d": {"electrons_per_atom": 9.3, "centre_eV": -3.61, "lower_mark_eV": -4.9, "upper_mark_eV": -2.3}, "Cu 3d": {"electrons_per_atom": 9.7, "centre_eV": -3.29, "lower_mark_eV": -4.3, "upper_mark_eV": -2.6}, "Al 3p": {"electrons_per_atom": 2.4, "centre_eV": -2.56, "lower_mark_eV": -5.2, "upper_mark_eV": -0.3}}, "states_at_the_fermi_level_per_eV_per_atom": 0.64, "mean_states_per_eV_per_atom_in_ranges_from_the_fermi_level": {"−1.5 to 0 eV": 0.5, "−0.3 to 0 eV": 0.7, "0 to 0.3 eV": 0.59, "0 to 1.5 eV": 0.67}, "shares_at_the_fermi_level_percent": {"La 5d": 37, "Al 3p": 31, "Pd 4d": 9, "Cu 3d": 5, "La 4f": 4, "the rest": 13}, "states_at_the_fermi_level_per_eV_per_atom_of_its_element": {"La 5d": 0.95, "La 4f": 0.098, "Pd 4d": 0.24, "Cu 3d": 0.13, "Al 3p": 0.8}}, "ground_state": {"method": "r²SCAN", "program": "our DFT code", "energy_above_hull_meV_per_atom": 37, "magnetic_order": "none"}, "notes_on_the_results": {"notes": ["Within 1.5 eV of the Fermi level the density of states, per eV and atom and averaged over about 0.1 eV, is highest (0.95) at +0.45 eV. It stays above half of that from −0.47 to +0.78 eV. Within 1.5 eV of the Fermi level it is lowest (0.35) at −0.65 eV."]}, "run_times": {"this_property": ["Our DFT code, r²SCAN single point with density of states (4 atoms, 10×10×10 k-mesh, 18×18×18 k-mesh for the density of states): 58 s on 4 vCPUs (AMD EPYC)."]}}